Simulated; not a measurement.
{"formula": "Sr3AlO4F", "space_group": "I4/mcm", "property": "lattice thermal conductivity", "of": {"temperature_K": 600}, "method": {"name": "the phonons' Boltzmann equation with three-phonon, four-phonon and isotope scattering, and wave-like tunnelling between branches, on forces from r²SCAN", "program": "The DFT code, phono3py 4.13 and FourPhonon 1.3, with our own scripts for the force constants", "known_error": "In our tests near 300 K, some in PBEsol, crystals that were too anharmonic for this method or had imaginary modes came out at 0.3 to 4 times the measured value."}, "notes": ["The crystal is taken as perfectly ordered, and any mixing of its elements on one kind of site, as in a solid solution, would usually lower the conductivity, and greatly if their masses differ widely.", "An element's sites are numbered in the order in which the structure lists them.", "Wavevectors q are in the reciprocal axes of the conventional cell.", "The remaining notes are on the crystal's structure and ground state.", "The gap in r²SCAN is typically 20 to 30% too narrow, by our tests."], "caution": "Some of these results are doubtful; see the notes after them.", "structure": {"cell": {"a": 6.754, "c": 11.158}, "sites": [["Sr", "4a", 0, 0, 0.25], ["Sr", "8h", 0.1677, 0.6677, 0], ["Al", "4b", 0, 0.5, 0.25], ["O", "16l", 0.1426, 0.6426, 0.3517], ["F", "4c", 0, 0, 0]], "relaxed_in": "r²SCAN", "starting_structure": "a calculated one from the Materials Project"}, "values": {"conductivity_W_per_m_K": null}, "ground_state": {"method": "r²SCAN", "program": "dft", "energy_above_hull_meV_per_atom": 0, "magnetic_order": "none"}, "notes_on_the_results": {"notes": ["The conductivity isn't settled, since at 600 K the calculated widths of its phonons are on average 13.7% of their frequencies, and we trust this perturbation theory only up to 8%. Without four-phonon scattering, whose calculated rates are unsure once they are so high, the mean width would be 5.8%. The fitted force constants give no imaginary phonon.", "The solution itself came to 1.19 W/(m K), as a mean over directions. That and the figures below may be far off, and count as no values. In our tests, crystals that were too anharmonic mostly came out at 0.4 to 0.9 times their measured conductivities, but CuI at 4 times. The force constants were fitted to the forces in 66 randomly displaced supercells, with Born charges found by perturbation theory with r²SCAN.", "By direction, the solution came to 1.23 W/(m K) in the plane of a and b, and 1.12 along c.", "The heat capacity is 2.76 MJ/(m³ K). In displacements as large as classical thermal motion's, the cubic forces are 22% of the harmonic ones. The strongest bonds set that figure, which says little of a loosely held atom. Over all the modes, most of which carry little heat, the phonons' widths are on average 13.7% of their frequencies, and would be 5.8% without four-phonon scattering. Four-phonon collisions make 35% of the scattering of those that carry the heat.", "Half of the heat is carried by phonons below 117 cm⁻¹, and nine tenths below 451, in a spectrum that reaches 824 and whose widest gap runs from 494 to 686. Half is carried by free paths of over 0.85 nm, in modes that hold 3.0% of the heat capacity. Half is carried by phonons that are faster than 2.5 km/s, and half by those that live longer than 0.50 ps. These medians follow whichever modes still carry the heat, so more scattering can raise them.", "By frequency, in steps of 100 cm⁻¹ from zero, the shares of the heat are 48, 16, 13, 9, 8, 0, 0 and 5%. By branch, counted from the lowest at each wavevector, the first 6 carry 16, 16, 12, 0, 1 and 1%, and the other 48 together 53%.", "These are the 8 modes with the largest shares of the heat on this mesh of 490 wavevectors, each with its number of equivalent wavevectors, its frequency, speed and lifetime, and their joint share: branch 3 at q = (0, 0, 1/5), ×2, 38 cm⁻¹, 6.2 km/s, 5.7 ps, 3.8%; branch 3 at q = (1/7, 0, 0), ×4, 39 cm⁻¹, 5.4 km/s, 3.0 ps, 3.8%; branch 1 at q = (1/7, 0, 0), ×4, 25 cm⁻¹, 3.4 km/s, 7.0 ps, 3.6%; branch 2 at q = (1/7, 0, 0), ×4, 27 cm⁻¹, 3.6 km/s, 5.2 ps, 3.0%; branch 2 at q = (1/7, 0, 1/5), ×8, 33 cm⁻¹, 3.4 km/s, 3.4 ps, 2.8%; branch 1 at q = (1/7, 0, 1/5), ×8, 31 cm⁻¹, 3.1 km/s, 4.0 ps, 2.7%; branch 2 at q = (1/7, 1/7, 1/5), ×8, 40 cm⁻¹, 3.2 km/s, 3.7 ps, 2.4%; branch 3 at q = (1/7, 1/7, 0), ×4, 58 cm⁻¹, 5.4 km/s, 1.8 ps, 1.9%. The modes nearest Γ also stand for the longer waves that the mesh misses, so their shares, and those of the lowest frequencies, depend on the mesh. The four-phonon rates are sampled at random, so the lifetime and share of a mode that is scattered mostly that way can be far off.", "It would be 37% higher without four-phonon scattering, the same with one isotope of each element, and the same by relaxation times. Tunnelling between modes gives 50% of it, or 0.59 W/(m K), which is left out of the shares of the heat above. Our own correction for the longest sound waves, which phono3py's mesh samples poorly, gives 6% of the conductivity. In grains of 100 nm, whose walls scatter every phonon, it is 1.15 W/(m K), or 97% as much. Of the heat in those grains, tunnelling aside, half is carried below 133 cm⁻¹ and nine tenths below 460, and the lowest three branches carry 41%. With the bulk crystal's tunnelling, the conductivity within such a grain is 1.19 W/(m K) along a, 1.19 along b and 1.07 along c. Tunnelling isn't calculated again for the mean values without four-phonon scattering, with one isotope of each element and in grains, but is held at 0.59 W/(m K).", "By the fitted force constants, the lowest optical mode at Γ is 75 cm⁻¹, moving the atoms mostly along c, with 85% of its kinetic energy on Sr (81% on Sr1) and 15% on O; and the lowest mode of the waves that double the cell, at the zone-boundary point q = (0, 0, 1), is 26 cm⁻¹, with 46% of its kinetic energy on O, 43% on F and 11% on Sr (11% on Sr1). Under 40 cm⁻¹ the fit can be off by tens of cm⁻¹, and can hide a weak instability.", "At 600 K its phonons are strongly damped. Heat then also shifts their frequencies, which is left out, and can change the value by a third or more.", "In its harmonic spectrum, by frozen waves, a mode at Γ or on the zone's boundary is too soft, beside the calculation's noise, to be sure of its frequency or that it's real."]}, "run_times": {"this_property": ["Drawing of randomly displaced supercells: 2 s on 4 vCPUs (AMD EPYC).", "r²SCAN single point, 32 runs: from 9 s (72 atoms, 4 k-points) to 26 s (90 atoms, 9 k-points) on 16 vCPUs, summing to 7.6 min.", "r²SCAN single point, 38 runs: from 14 s (54 atoms, 4 k-points) to 38 s (90 atoms, 2 k-points) on 4 vCPUs (AMD EPYC), summing to 14 min.", "r²SCAN DFPT permittivity and Born charges with their ground state (18 atoms, 32 k-points, further k-points of its own for the field's response): 9 s on 16 vCPUs (AMD EPYC).", "phono3py and FourPhonon, phonon Boltzmann transport with three-phonon scattering and randomly sampled four-phonon processes, after a fit of force constants to given forces (18 atoms, 490 three-phonon q-points): 3.1 min on 16 vCPUs (AMD EPYC).", "Together these used 3.8 vCPU-hours."]}}